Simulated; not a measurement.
{"formula": "Mg6Ir5Zn", "space_group": "Cmmm", "property": "electric field gradients and quadrupole couplings", "method": {"name": "r²SCAN", "program": "dft", "known_error": "In our tests on 74 crystals, 83 quadrupole couplings of various elements lay typically 10% from the measured ones, and within 25% four times in five, though small ones can be far off."}, "notes": ["Spin–orbit coupling is left out, which can move the gradients at and beside Ir. In our tests it moved some heavy elements' by next to nothing, and Bi's in Bi₂Se₃ by over half."], "caution": "Some of these results are doubtful; see the notes after them.", "structure": {"cell": {"a": 4.365, "b": 13.116, "c": 6.272}, "sites": [["Mg", "4k", 0, 0, 0.2414], ["Mg", "8n", 0, 0.3289, 0.245], ["Ir", "2b", 0.5, 0, 0], ["Ir", "4i", 0, 0.1636, 0], ["Ir", "4j", 0, 0.1616, 0.5], ["Zn", "2c", 0.5, 0, 0.5]], "relaxed_in": "r²SCAN", "starting_structure": "a calculated one from the Alexandria database"}, "values": {"sites": null}, "ground_state": {"method": "r²SCAN", "program": "dft", "energy_above_hull_meV_per_atom": 76, "magnetic_order": "none"}, "notes_on_the_results": {"notes": ["The gradients are for atoms at rest. Vzz is the tensor's principal value of largest size, in 10²¹ V/m², and η its asymmetry. C_Q is the size of eQVzz/h, for ¹⁹¹Ir, which has spin 3/2 and Q = +816 mb (Stone, IAEA, INDC(NDS)-0833, 2021). A site's number counts its element's sites in the structure's order. None is given as a value, since a gradient at Ir didn't settle.", "At Ir1, Vzz = +19.8 along c and η = 0.02, so ¹⁹¹Ir has C_Q = 390 MHz and its NQR line at 195 MHz.", "The gradient at Ir2 didn't settle, since its Vzz of about −0.61 changes by 0.32 on a coarser mesh of k-points.", "At Ir3, Vzz = −10.7 along c and η = 0.00, so ¹⁹¹Ir has C_Q = 212 MHz and its NQR line at 106 MHz.", "By Löwdin's projections, Ir1's d orbitals hold 8.66 electrons, and dxy + dx²−y² − (dxz + dyz)/2 − dz² is −0.16, with z along the axis of Vzz; Ir3's d orbitals hold 8.67 electrons, and dxy + dx²−y² − (dxz + dyz)/2 − dz² is +0.05, with z along the axis of Vzz. These counts move charge from anions to cations, so they compare only between sites with like neighbours, and to about 0.03 electron. A positive imbalance makes Vzz more positive, but uneven p orbitals, which aren't counted, often outweigh it.", "Vzz at other sites: Mg1 +1.09, Mg2 +0.63, Zn +2.61.", "At another element's site that isn't called unsure, a coarser mesh of k-points may change the gradient by up to a quarter, or by 0.04 × 10²¹ V/m² where it is small."]}, "run_times": {"this_property": ["r²SCAN single point with electric field gradients (12 atoms, 1,050 k-points, 800 eV cutoff): 80 s on 16 vCPUs (Intel Xeon).", "r²SCAN single point with electric field gradients (12 atoms, 480 k-points, 800 eV cutoff): 3.5 min on 4 vCPUs (Intel Xeon).", "r²SCAN single point (12 atoms, 480 k-points): 74 s on 4 vCPUs (Intel Xeon).", "Together these used 40 vCPU-minutes."]}}